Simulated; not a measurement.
{"formula": "Ag6PtF12", "space_group": "R-3", "property": "magnetic moments under pressure", "method": {"name": "r²SCAN, from cells of slightly less and more volume with the shape and atoms relaxed, at 0 K", "program": "dft", "known_error": "In our tests of r²SCAN on three strongly magnetic metals, the net moment's fall with pressure was within 12% of the measured one in two of them, but three times too small in YFe₂, and in 29 crystals whose d ln m/d ln V was 1 or more, another meta-GGA found no magnetic order in half, and typically differed by a factor of two in the rest."}, "notes": ["The values leave out spin–orbit coupling.", "The remaining notes are on the crystal's structure and ground state.", "Without a U, r²SCAN can turn an insulating oxide or halide with moments into a metal.", "r²SCAN can give a metal moments that are too large, or that the real one lacks, and can choose the wrong order."], "structure": {"cell": {"a": 10.058, "c": 9.688}, "sites": [["Ag", "18f", 0.0394, 0.2494, 0.6482], ["Pt", "3a", 0, 0, 0], ["F", "18f", 0.0198, 0.229, 0.3965], ["F", "18f", 0.0599, 0.1839, 0.8898]], "relaxed_in": "r²SCAN", "starting_structure": "a calculated one from the Alexandria database"}, "values": {"log_moment_slope_with_log_volume": -0.05, "hydrostatic_bulk_modulus_GPa": 63.4}, "ground_state": {"method": "r²SCAN", "program": "dft", "energy_above_hull_meV_per_atom": 0, "magnetic_order": "ferromagnetic"}, "notes_on_the_results": {"notes": ["With 2% less and more volume (steps of 0.02 in ln V), and the shape and atoms relaxed, in the same magnetic order, the pressure changes by +1.35 and −1.19 GPa, which is a bulk modulus of 63.4 GPa. Each 1% of volume changes a by 0.29% and c by 0.43%.", "The integral of the spin density's size, which is 0.11 μB per atom, changes by +0.10% when squeezed and by −0.11% when stretched, so d ln m/d ln V is −0.05. The net moment doesn't change.", "The remaining notes are on the crystal's structure and ground state.", "The ground state's Fermi level lies about 0.3 eV below a gap of about 1.5 eV, with 2 holes between them for every 19 atoms."]}, "run_times": {"this_property": ["r²SCAN relaxation in a fixed cell, 5 runs (19 atoms, 320 k-points, spin-polarised): from 38 s (2 steps) to 70 s (5 steps) on 16 vCPUs (AMD EPYC), summing to 4.7 min."]}}